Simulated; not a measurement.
{"formula": "C7H8N2O", "space_group": "C2/c", "property": "electric field gradients and quadrupole couplings", "method": {"name": "r²SCAN+rVV10", "program": "dft", "known_error": "In our tests on 74 crystals, 83 quadrupole couplings of various elements lay typically 10% from the measured ones, and within 25% four times in five, though small ones can be far off."}, "notes": ["The gradients are for atoms at rest. Vzz is the tensor's principal value of largest size. A coupling is the size of eQVzz/h, for the isotope's tabulated quadrupole moment Q (Stone, IAEA, INDC(NDS)-0833, 2021). A site's number counts its element's sites in the structure's order.", "Our tests had no ²H, and no ¹⁴N in a molecule. Where water or a CH₃, NH₃ or NH₄ group turns, a measured coupling is an average, and can be far smaller.", "The remaining notes are on the crystal's structure and ground state.", "In a crystal of molecules, the gap in r²SCAN+rVV10 was typically 35 to 45% narrower than by G₀W₀ in our tests."], "caution": "Some of these results are doubtful; see the notes after them.", "structure": {"cell": {"a": 15.092, "b": 7.227, "c": 11.837, "beta": 92.79}, "sites": [["C", "8f", 0.0894, 0.1564, 0.1413], ["C", "8f", 0.0883, 0.3315, 0.5766], ["C", "8f", 0.1166, 0.3429, 0.69], ["C", "8f", 0.1362, 0.104, 0.0366], ["C", "8f", 0.142, 0.4029, 0.4956], ["C", "8f", 0.2227, 0.4858, 0.5296], ["C", "8f", 0.2562, -0.0027, 0.854], ["H", "8f", 0.0325, 0.0642, 0.1472], ["H", "8f", 0.0259, 0.2636, 0.5532], ["H", "8f", 0.0636, 0.2968, 0.1305], ["H", "8f", 0.0784, 0.2836, 0.7565], ["H", "8f", 0.1313, 0.15, 0.2187], ["H", "8f", 0.1229, 0.3934, 0.4062], ["H", "8f", 0.1962, 0.066, 0.8238], ["H", "8f", 0.2518, 0.0588, 0.1339], ["O", "8f", 0.0967, 0.1065, 0.9432], ["N", "8f", 0.1925, 0.4256, 0.7235], ["N", "8f", 0.2228, 0.0522, 0.0528]], "relaxed_in": "r²SCAN+rVV10", "starting_structure": "a measured one from the Crystallography Open Database"}, "values": {"sites": {"C1": {"Vzz_1e21_V_per_m2": 0.88, "asymmetry": 0.31}, "C2": {"Vzz_1e21_V_per_m2": 3.38, "asymmetry": 0.15}, "C3": {"Vzz_1e21_V_per_m2": 2.54, "asymmetry": 0.77}, "C4": {"Vzz_1e21_V_per_m2": 3.6, "asymmetry": 0.61}, "C5": {"Vzz_1e21_V_per_m2": 2.99, "asymmetry": 0.24}, "C6": {"Vzz_1e21_V_per_m2": -2.9, "asymmetry": 0.38}, "C7": {"Vzz_1e21_V_per_m2": 2.54, "asymmetry": 0.87}, "H1": {"Vzz_1e21_V_per_m2": 2.73, "asymmetry": 0.03, "isotope": "2H", "quadrupole_coupling_size_MHz": 0.188, "highest_NQR_line_MHz": 0.143}, "H2": {"Vzz_1e21_V_per_m2": 2.65, "asymmetry": 0.06, "isotope": "2H", "quadrupole_coupling_size_MHz": 0.183, "highest_NQR_line_MHz": 0.14}, "H3": {"Vzz_1e21_V_per_m2": 2.79, "asymmetry": 0.03, "isotope": "2H", "quadrupole_coupling_size_MHz": 0.193, "highest_NQR_line_MHz": 0.146}, "H4": {"Vzz_1e21_V_per_m2": 2.78, "asymmetry": 0.08, "isotope": "2H", "quadrupole_coupling_size_MHz": 0.192, "highest_NQR_line_MHz": 0.148}, "H5": {"Vzz_1e21_V_per_m2": 2.83, "asymmetry": 0.05, "isotope": "2H", "quadrupole_coupling_size_MHz": 0.196, "highest_NQR_line_MHz": 0.149}, "H6": {"Vzz_1e21_V_per_m2": 2.83, "asymmetry": 0.06, "isotope": "2H", "quadrupole_coupling_size_MHz": 0.196, "highest_NQR_line_MHz": 0.15}, "H7": {"Vzz_1e21_V_per_m2": 2.84, "asymmetry": 0.08, "isotope": "2H", "quadrupole_coupling_size_MHz": 0.196, "highest_NQR_line_MHz": 0.151}, "H8": {"Vzz_1e21_V_per_m2": 2.45, "asymmetry": 0.25, "isotope": "2H", "quadrupole_coupling_size_MHz": 0.169, "highest_NQR_line_MHz": 0.138}, "O": {"Vzz_1e21_V_per_m2": -15.5, "asymmetry": 0.17, "isotope": "17O", "quadrupole_coupling_size_MHz": 9.57, "highest_NQR_line_MHz": 2.85}, "N1": {"Vzz_1e21_V_per_m2": -9.06, "asymmetry": 0.32, "Vzz_axis": "at 58° to its shortest bond (to C)", "isotope": "14N", "quadrupole_coupling_size_MHz": 4.48, "highest_NQR_line_MHz": 3.71}, "N2": {"Vzz_1e21_V_per_m2": -6.27, "asymmetry": 0.6, "Vzz_axis": "at 88° to the line to its nearest atom, an H", "isotope": "14N", "quadrupole_coupling_size_MHz": 3.1, "highest_NQR_line_MHz": 2.79}}}, "ground_state": {"method": "r²SCAN+rVV10", "program": "dft", "energy_above_hull_meV_per_atom": 167, "magnetic_order": "none"}, "notes_on_the_results": {"notes": ["By Löwdin's projections, N1's p orbital along the axis of Vzz holds 1.59 electrons, and the two across it 1.16 each on average; N2's p orbital along the axis of Vzz holds 1.57 electrons, and the two across it 1.25 each on average. These counts move charge from anions to cations, so they compare only between sites with like neighbours, and to about 0.03 electron. In our tests such counts followed large changes of a gradient, but not always those of about 10%.", "Where the asymmetry is near 1, Vzz's sign and axis say little.", "The remaining notes are on the crystal's structure and ground state.", "Its volume ends 8% smaller and its cell's b ends 7% shorter than in the measured structure from which it began. The calculation leaves out thermal and zero-point expansion."]}, "run_times": {"this_property": ["r²SCAN+rVV10 single point with electric field gradients (72 atoms, 60 k-points): 30 s on 16 vCPUs (Intel Xeon).", "r²SCAN+rVV10 single point (72 atoms, 60 k-points): 45 s on 16 vCPUs (Intel Xeon).", "Together these used 20 vCPU-minutes."]}}